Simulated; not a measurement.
{"formula": "RhSi", "space_group": "P2_1/c", "property": "relaxed structure and ground state", "method": {"name": "revPBE", "program": "dft", "in_general": "The crystal is relaxed with density functional theory in a plane-wave PAW code, using revPBE, a GGA functional, with spin. DFT starts from a learned potential's guess (PET-MAD or PET-OMat) where that lies near the starting structure, and from the starting structure too where the guess goes far. A few collinear magnetic orders are tried wherever a moment survives, and the relaxation keeps the starting symmetry unless such an order lowers it. All this is at 0 K, for perfectly ordered crystals, without zero-point energy, spin–orbit coupling, a Hubbard U or long-range dispersion forces."}, "structure": {"cell": {"a": 4.625, "b": 4.611, "c": 5.636, "beta": 115.18}, "sites": [["Rh", "4e", 0.2001, 0.1432, 0.381], ["Si", "4e", 0.2875, 0.6468, 0.5579]], "relaxed_in": "revPBE", "starting_structure": "a measured one from the Crystallography Open Database", "before_relaxation": {"space_group": "P2_1/c", "cell": {"a": 4.588, "b": 4.568, "c": 5.535, "beta": 115.92}, "sites": [["Rh", "4e", 0.1994, 0.1499, 0.3994], ["Si", "4e", 0.303, 0.638, 0.606]]}}, "values": {"volume_Å3_per_atom": 13.59, "density_g_per_cm3": 8.0, "formation_energy_eV_per_atom": -0.785, "band_gap_eV": 0.0, "magnetic_order": "none"}, "measured": ["Measured at an unlisted temperature: a = 4.588 Å, b = 4.568 Å, c = 5.535 Å and β = 115.92° (Schellenberg et al., Journal of the Less-Common Metals 109, 261, 1985; COD 1540903). The relaxed volume is 4.2% larger. In the measured cell, the relaxed fractional coordinates put every atom within 0.25 Å of its measured place."], "notes_on_the_results": {"notes": ["Relaxed RhSi: space group P2_1/c, 8 atoms in the primitive cell, 13.59 Å³ per atom, 8.00 g/cm³", "Neighbours: Rh has 7 Si (6 at 2.43 to 2.61 and 1 at 3.04 Å) and 6 Rh at 2.84 to 3.01 Å. Si has 7 Rh (6 at 2.43 to 2.61 and 1 at 3.04 Å) and 4 Si (1 at 2.69, 1 at 2.80 and 2 at 2.97 Å).", "DFT ends in this structure both from the starting structure and from a learned potential's guess.", "Formation energy: −0.785 eV per atom, from fcc Rh (space group Fm-3m) and Si (space group Fd-3m).", "Magnetism: no moments. No lower state came from starting with parallel spins.", "Band gap (revPBE): none, as the valence and conduction bands overlap, by at least 0.43 eV. The density of states at the Fermi level, averaged over about 0.1 eV, is 0.08 per eV per atom."]}, "run_times": {"this_calculation": ["revPBE single point, 6 runs (8 atoms): from 5 s (288 k-points, light settings) to 12 s (810 k-points) on 4 vCPUs (AMD EPYC), summing to 44 s.", "revPBE relaxation (8 atoms, 350 k-points, 7 steps): 12 s on 16 vCPUs (AMD EPYC).", "revPBE relaxation (8 atoms, 150 k-points, 6 steps): 9 s on 4 vCPUs (AMD EPYC).", "revPBE single point with band energies, 2 runs (8 atoms, 420 k-points): 7 s (bands at 560 k-points) and 14 s (bands at 1,856 k-points) on 16 vCPUs (AMD EPYC).", "revPBE single point with band energies (8 atoms, 420 k-points, bands at 26 k-points): 8 s on 4 vCPUs (AMD EPYC).", "Together these used 13 vCPU-minutes."]}}